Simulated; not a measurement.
{"material": "amorphous Ti₀.₇Hf₀.₃O₁.₇₁N₀.₁₉ on 4H-SiC", "family": "amorphous insulators on GaN and silicon carbide", "design": {"channel": "4H-SiC", "host": "Ti", "guest": "Hf", "share": 0.3, "nitrogen": 0.1}, "what": "one cell of amorphous Ti₀.₇Hf₀.₃O₁.₇₁N₀.₁₉", "formula": "Hf11Ti25N6O63", "method": "Quenched from the melt with the learned potential PET-MAD, which also gave the vibrations, and relaxed with its cell in r²SCAN (our DFT code). The gap with vibrations is from one snapshot, so its difference from the gap at rest is noisy. A gap is at Γ. It passes over one filled level for every 20 anions, and up to as many empty ones that are spread over fewer than ten atoms. Our DFT code is version 0.2.0, and VASP is version 6.6.1, in our patched build r10. PET-MAD gives forces in two ways, as the gradient of its energy and by a quicker direct prediction, which needn't agree with it. This cell was quenched with the gradient, and the glasses in the method's own check against measurements with the direct forces. The optical permittivity is from r²SCAN in VASP.", "check_against_measurements": {"summary": "Barriers for holes were compared with 18 photoemission values from three groups, mostly of simple oxides on GaN. A change of insulator within one group's values was 0.63 eV off, against 1.03 eV for predicting no change, but among the metal oxides alone it was hardly better than predicting no change. Barriers for electrons failed the same check (1.6 eV off, no better than no change), and oxynitrides, the interface's own dipole and the other properties are unchecked.", "properties": {"barrier for holes": {"bar": "missed, with an error in a change of 0.63 eV, where 0.5 was allowed and predicting no change gives 1.03", "least_change_taken_as_resolved": "0.65 eV"}}, "failed": {"barrier for electrons": "an error in a change of 1.63 eV, against a bar of 0.50 and 1.60 for predicting no change"}}, "known_limit": "Against 12 measured cases on GaN and SiC, ten of this method's conduction edges were within about 0.8 eV, as often high as low. MgO's was about 3 eV too low, and that of an oxide of Al and Ti 1.5 eV too high. So a change in the barrier for electrons between insulators was no better than predicting none.", "caveats": ["By our own rule, a cell is partly crystallised if its cations' strongest Bragg peak is over half a perfect crystal's. Glassy ones have 0.15 to 0.4 of it, and some lie between.", "The hybrid's gaps of these glasses can miss those of real films by about 2 eV either way. Silica's is 9.9 eV against a measured 8.9 (Afanas'ev and Stesmans, 2000), and MgO's barriers on GaN are 2.3 eV for holes and 0.1 for electrons, against a measured 1.2 and 2.8 (Supardan and colleagues, 2019)."], "quench_ps": 13.8, "partly_crystallised": false, "density_g_cm3": 4.945, "optical_permittivity_zz": 4.74, "gap_ev": {"r2scan": 3.205, "hse06": 4.3, "dielectric_dependent_pbe0": 4.711, "dielectric_dependent_pbe0_with_vibrations": 4.325}, "cations": {"Hf": {"anions_around": 6.182, "median_bond_angstrom": 2.101}, "Ti": {"anions_around": 4.92, "median_bond_angstrom": 1.904}}, "largest_force_left_ev_angstrom": 0.051, "structure_from_learned_potential": {"lattice_angstrom": [[11.26, 0.0, 0.0], [0.0, 11.26, 0.0], [0.0, 0.0, 11.26]], "sites_fractional": [["O", 0.8904, 0.5898, 0.4717], ["O", 0.2437, 0.1638, 0.8881], ["O", 0.3332, 0.977, 0.5024], ["O", 0.6999, 0.1783, 0.6457], ["O", 0.7685, 0.107, 0.852], ["O", 0.6389, 0.7493, 0.1418], ["Ti", 0.9994, 0.4604, 0.3842], ["Ti", 0.4338, 0.0956, 0.5088], ["Ti", 0.1276, 0.0396, 0.1971], ["O", 0.3873, 0.3685, 0.282], ["Ti", 0.6452, 0.8087, 0.5889], ["O", 0.7895, 0.2011, 0.075], ["N", 0.4031, 0.0474, 0.1472], ["Ti", 0.0769, 0.4642, 0.0869], ["Ti", 0.0541, 0.4434, 0.7146], ["O", 0.6798, 0.4531, 0.6382], ["Hf", 0.2171, 0.3389, 0.5268], ["O", 0.9245, 0.3215, 0.3758], ["O", 0.6793, 0.9515, 0.6769], ["O", 0.0971, 0.0066, 0.041], ["Hf", 0.3594, 0.4381, 0.0097], ["Hf", 0.5816, 0.4161, 0.7876], ["Ti", 0.8486, 0.3337, 0.9821], ["O", 0.3667, 0.2429, 0.5781], ["N", 0.5724, 0.021, 0.9278], ["O", 0.7957, 0.1306, 0.3779], ["Ti", 0.8891, 0.7578, 0.4208], ["O", 0.7125, 0.6673, 0.6377], ["O", 0.3093, 0.9383, 0.8741], ["N", 0.165, 0.2967, 0.7077], ["Hf", 0.8541, 0.2268, 0.7319], ["O", 0.6594, 0.5593, 0.2502], ["O", 0.4442, 0.0578, 0.694], ["O", 0.3043, 0.5016, 0.5052], ["Ti", 0.5039, 0.0111, 0.2704], ["O", 0.9969, 0.8236, 0.8168], ["Hf", 0.3538, 0.2294, 0.7642], ["N", 0.9242, 0.1162, 0.5816], ["O", 0.5364, 0.2334, 0.7958], ["Hf", 0.2985, 0.6137, 0.6524], ["O", 0.8157, 0.6812, 0.0208], ["O", 0.4719, 0.5424, 0.6686], ["O", 0.5182, 0.4683, 0.1015], ["Ti", 0.3268, 0.7523, 0.9305], ["Ti", 0.7356, 0.1838, 0.2349], ["Hf", 0.6685, 0.5735, 0.0613], ["Hf", 0.3364, 0.9022, 0.6747], ["O", 0.6334, 0.2967, 0.2584], ["O", 0.6495, 0.0551, 0.1884], ["O", 0.9985, 0.0773, 0.2891], ["Ti", 0.72, 0.0571, 0.9999], ["O", 0.1975, 0.6768, 0.3412], ["Ti", 0.4222, 0.9802, 0.9956], ["Ti", 0.6075, 0.0811, 0.7721], ["O", 0.1863, 0.3919, 0.9524], ["O", 0.4912, 0.8547, 0.2996], ["O", 0.554, 0.4549, 0.4378], ["O", 0.8128, 0.9361, 0.038], ["N", 0.1541, 0.5765, 0.757], ["O", 0.5805, 0.0318, 0.4637], ["O", 0.9691, 0.3441, 0.84], ["O", 0.9278, 0.5813, 0.7466], ["Ti", 0.9702, 0.1692, 0.419], ["Hf", 0.2808, 0.5209, 0.3163], ["O", 0.1994, 0.1854, 0.2018], ["O", 0.8676, 0.774, 0.2659], ["O", 0.3969, 0.3919, 0.833], ["O", 0.7972, 0.4488, 0.0666], ["O", 0.3935, 0.2686, 0.0589], ["O", 0.0314, 0.817, 0.4532], ["Hf", 0.751, 0.0479, 0.5331], ["Ti", 0.5463, 0.4379, 0.2712], ["O", 0.4373, 0.604, 0.2855], ["O", 0.432, 0.828, 0.0325], ["O", 0.8895, 0.3824, 0.6369], ["O", 0.7456, 0.3374, 0.8489], ["O", 0.1945, 0.9238, 0.2894], ["O", 0.2334, 0.4952, 0.1419], ["Ti", 0.0879, 0.1214, 0.655], ["O", 0.3513, 0.7432, 0.7679], ["O", 0.2597, 0.7635, 0.5616], ["Ti", 0.5585, 0.7066, 0.291], ["O", 0.6077, 0.6985, 0.4474], ["Ti", 0.7946, 0.7962, 0.1187], ["O", 0.4241, 0.1423, 0.3492], ["O", 0.0121, 0.1252, 0.8114], ["O", 0.0073, 0.3089, 0.05], ["O", 0.0273, 0.5728, 0.9862], ["O", 0.1646, 0.7713, 0.9406], ["Ti", 0.0467, 0.6724, 0.8531], ["Ti", 0.189, 0.8161, 0.4119], ["Ti", 0.3558, 0.2126, 0.2007], ["Ti", 0.5817, 0.5577, 0.5513], ["O", 0.0043, 0.5103, 0.2334], ["Hf", 0.1138, 0.9462, 0.8718], ["O", 0.0766, 0.4611, 0.5529], ["O", 0.4957, 0.8188, 0.6174], ["O", 0.1239, 0.1847, 0.4893], ["O", 0.6128, 0.5414, 0.8978], ["O", 0.1544, 0.3946, 0.3617], ["Ti", 0.1099, 0.2585, 0.9061], ["O", 0.785, 0.8676, 0.4879], ["Ti", 0.8319, 0.5377, 0.6281], ["N", 0.1699, 0.9898, 0.6916], ["O", 0.3636, 0.6063, 0.9618]]}, "structure_after_r2scan": {"lattice_angstrom": [[11.447, 0.141, -0.054], [0.141, 11.203, -0.07], [-0.054, -0.07, 11.137]], "sites_fractional": [["O", 0.8901, 0.5906, 0.4725], ["O", 0.2408, 0.1643, 0.8893], ["O", 0.3418, 0.9835, 0.5039], ["O", 0.7026, 0.1798, 0.647], ["O", 0.7721, 0.1047, 0.8515], ["O", 0.6392, 0.7471, 0.1438], ["Ti", 0.0007, 0.462, 0.3806], ["Ti", 0.4379, 0.1002, 0.5113], ["Ti", 0.1245, 0.0358, 0.2007], ["O", 0.3861, 0.3685, 0.2794], ["Ti", 0.6463, 0.8091, 0.5899], ["O", 0.7956, 0.1962, 0.0754], ["N", 0.4167, 0.0477, 0.1479], ["Ti", 0.0765, 0.4704, 0.0838], ["Ti", 0.0547, 0.4433, 0.7154], ["O", 0.6815, 0.4537, 0.6406], ["Hf", 0.2122, 0.3362, 0.5247], ["O", 0.9251, 0.3246, 0.373], ["O", 0.6791, 0.9535, 0.6754], ["O", 0.0967, 0.0098, 0.0421], ["Hf", 0.3543, 0.4382, 0.0102], ["Hf", 0.5794, 0.4163, 0.7859], ["Ti", 0.849, 0.3325, 0.9857], ["O", 0.363, 0.2449, 0.5811], ["N", 0.5793, 0.023, 0.9292], ["O", 0.7967, 0.1353, 0.3806], ["Ti", 0.8872, 0.7563, 0.4223], ["O", 0.7138, 0.6684, 0.6421], ["O", 0.3139, 0.9419, 0.8746], ["N", 0.1629, 0.2955, 0.7086], ["Hf", 0.8551, 0.2277, 0.7328], ["O", 0.6476, 0.5568, 0.2513], ["O", 0.4469, 0.0596, 0.6988], ["O", 0.2997, 0.4973, 0.5061], ["Ti", 0.5178, 0.015, 0.2763], ["O", 0.0052, 0.8313, 0.8104], ["Hf", 0.3521, 0.2295, 0.7676], ["N", 0.9244, 0.1157, 0.5811], ["O", 0.5357, 0.236, 0.7948], ["Hf", 0.2993, 0.6134, 0.6515], ["O", 0.8093, 0.6703, 0.0201], ["O", 0.4722, 0.541, 0.6675], ["O", 0.5144, 0.4645, 0.0995], ["Ti", 0.3299, 0.7551, 0.9304], ["Ti", 0.7393, 0.1832, 0.2337], ["Hf", 0.6639, 0.5711, 0.0626], ["Hf", 0.3418, 0.905, 0.6732], ["O", 0.6287, 0.2911, 0.2557], ["O", 0.6612, 0.0509, 0.19], ["O", 0.9945, 0.0767, 0.2868], ["Ti", 0.7276, 0.0517, 0.9985], ["O", 0.1743, 0.6652, 0.3449], ["Ti", 0.4314, 0.9806, 0.9937], ["Ti", 0.6114, 0.0849, 0.7725], ["O", 0.1828, 0.3959, 0.9491], ["O", 0.5003, 0.8604, 0.301], ["O", 0.5502, 0.4543, 0.4372], ["O", 0.816, 0.9245, 0.0323], ["N", 0.1558, 0.5779, 0.7525], ["O", 0.5852, 0.0372, 0.4598], ["O", 0.9666, 0.3471, 0.8407], ["O", 0.9324, 0.5849, 0.746], ["Ti", 0.9672, 0.1713, 0.4186], ["Hf", 0.2798, 0.5205, 0.3177], ["O", 0.2021, 0.1754, 0.2078], ["O", 0.8692, 0.768, 0.2652], ["O", 0.3935, 0.3939, 0.8326], ["O", 0.7901, 0.443, 0.0754], ["O", 0.3847, 0.2664, 0.0555], ["O", 0.0237, 0.8211, 0.461], ["Hf", 0.7535, 0.0483, 0.5322], ["Ti", 0.5402, 0.431, 0.2682], ["O", 0.4267, 0.6123, 0.2883], ["O", 0.4407, 0.8274, 0.0291], ["O", 0.8898, 0.3831, 0.637], ["O", 0.746, 0.3371, 0.8513], ["O", 0.1898, 0.9147, 0.2913], ["O", 0.2296, 0.4971, 0.1419], ["Ti", 0.0881, 0.1218, 0.653], ["O", 0.3528, 0.7437, 0.766], ["O", 0.2631, 0.7642, 0.5561], ["Ti", 0.5545, 0.7035, 0.2922], ["O", 0.6064, 0.6958, 0.4493], ["Ti", 0.7919, 0.789, 0.1179], ["O", 0.426, 0.1462, 0.3507], ["O", 0.014, 0.1268, 0.8106], ["O", 0.009, 0.3134, 0.0507], ["O", 0.0293, 0.5831, 0.9841], ["O", 0.1696, 0.7772, 0.9389], ["Ti", 0.0523, 0.6788, 0.8488], ["Ti", 0.1758, 0.8075, 0.4131], ["Ti", 0.3548, 0.2061, 0.1987], ["Ti", 0.583, 0.5558, 0.5522], ["O", 0.0002, 0.5119, 0.229], ["Hf", 0.1197, 0.9513, 0.871], ["O", 0.0736, 0.4575, 0.5519], ["O", 0.4985, 0.8199, 0.6189], ["O", 0.1201, 0.1836, 0.4882], ["O", 0.6068, 0.5422, 0.8977], ["O", 0.1539, 0.3939, 0.3575], ["Ti", 0.1085, 0.2612, 0.9059], ["O", 0.78, 0.8656, 0.4858], ["Ti", 0.8331, 0.5392, 0.63], ["N", 0.1749, 0.9921, 0.6891], ["O", 0.3604, 0.6079, 0.966]]}, "run_times": ["r²SCAN and HSE06 on the channel's crystal in our DFT code (8 atoms): 8 s on 16 vCPUs (Intel Xeon).", "melt and quench of the insulator on the channel with PET-MAD, 10 runs (275 atoms): 586 to 1,307 s each on 16 vCPUs (AMD EPYC, Intel Xeon).", "r²SCAN relaxation of the stack in our DFT code, 10 runs (371 atoms): 174 to 463 s each on 16 vCPUs (AMD EPYC, Intel Xeon).", "melt, quench and vibrations of the glass with PET-MAD, on its energy's gradient, 6 runs (105 atoms): 2,500 to 2,729 s each on 4 vCPUs (Intel Xeon).", "r²SCAN relaxation of the glass in our DFT code, 6 runs (105 atoms): 163 to 326 s each on 16 vCPUs (AMD EPYC).", "levels of the glass in our DFT code, once with HSE06 and twice with dielectric-dependent PBE0, 6 runs (105 atoms): 352 to 493 s each on 16 vCPUs (AMD EPYC)."]}